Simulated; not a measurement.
{"formula": "AlAmTaO5", "space_group": "C2/c", "property": "effective masses", "method": {"name": "r²SCAN without spin–orbit coupling or phonons, as the bare bands' conductivity masses, averaged over each edge's carriers at 300 K", "program": "The DFT code and BoltzTraP2 26.3.1"}, "notes": ["A carrier's mass is the harmonic mean over directions.", "The distance to the next band is the least at one k-point, among the states within 0.1 eV of the edge.", "The moments are held in their order, which a real crystal may have lost at 300 K. Another order, even of nearly the same energy, can halve or double a heavy mass.", "Values are capped at 50 mₑ. A heavier mass is only rough, and the interpolation's noise can make it far too light.", "In reality an actinide's 5f bands are much changed by spin–orbit coupling and by correlation, which are left out, so the figures for any edge that is made of them are only a rough guide.", "The remaining notes are on the crystal's structure and ground state.", "Nearly all the compounds of Am from which the hull is built are copies of like elements' compounds, so a missing competing phase is likelier than usual.", "A partly filled 5f shell has several states in r²SCAN, and a calculation can end in one that is up to 0.1 eV per atom above the lowest, with another gap and another ranking of the magnetic orders. In our tests against measurement, r²SCAN bound trivalent americium too weakly, by about 0.8 eV for each Am atom, and tetravalent by 0.4. So it can make americium divalent where it really isn't.", "The ground state's moments on americium are the spins alone, without the orbital moments that spin–orbit coupling brings. In trivalent americium, the usual kind, the orbital moment cancels the spin, so americium may really have no moment.", "r²SCAN puts the filled 5f levels of americium too high and the empty ones too low, so the real gap may be much wider than r²SCAN's, as it was by 1.5 to 2 eV in our tests of three dioxides.", "With spin–orbit coupling a gap in r²SCAN is usually too narrow, so it needn't be nearer the real one than the gap without.", "r²SCAN can choose the wrong magnetic order, or give one to a crystal that really has none."], "caution": "Some of these results are doubtful; see the notes after them.", "values": {"electron_mass_mₑ": 1.2, "electron_masses_by_direction_mₑ": {"at 10° from c": 0.52, "along b": 3.1, "at 10° from the normal to the bc plane": 3.2}, "electron_density_of_states_mass_mₑ": 1.6, "effective_density_of_conduction_states_at_300_K_per_cm3": 5e+19, "conduction_bottom_at": "Γ", "distance_to_the_next_conduction_band_of_its_spin_eV": 0.12, "hole_mass_mₑ": "over 50", "hole_masses_by_direction_mₑ": {"along b": "over 50", "at 9° from a": "over 50", "at 9° from the normal to the ab plane": "over 50"}, "hole_density_of_states_mass_mₑ": 33, "effective_density_of_valence_states_at_300_K_per_cm3": 4.7e+21, "valence_top_at": "Γ", "distance_to_the_next_valence_band_of_its_spin_eV": 0.06}, "structure": {"cell": {"a": 6.913, "b": 9.117, "c": 7.454, "beta": 114.91}, "sites": [["Al", "4e", 0, 0.3156, 0.25], ["Am", "4e", 0, 0.6697, 0.25], ["Ta", "4a", 0, 0, 0], ["O", "4e", 0, 0.9372, 0.25], ["O", "8f", 0.0917, 0.2066, 0.1048], ["O", "8f", 0.197, 0.438, 0.4049]], "relaxed_in": "r²SCAN", "starting_structure": "a guess, made by putting other elements into another crystal's structure, with its cell estimated from like compounds, by learned potentials and a fit to DFT's volumes"}, "ground_state": {"method": "r²SCAN", "program": "dft", "energy_above_hull_meV_per_atom": 15, "magnetic_order": "antiferromagnetic"}, "notes_on_the_results": {"notes": ["Spin–orbit coupling, which is left out, takes much of r²SCAN's gap, so the real masses may be far from these, and even several times lighter.", "Holes, whose edge lies at Γ: 86 mₑ along b, 110 at 9° from a and 310 at 9° from the normal to the ab plane, with a harmonic mean of 130. Their density-of-states mass, with all bands and valleys, is 32.6 mₑ. At the edge's own wavevector, the next band of its spin lies 0.13 eV lower. Among the states within 0.1 eV of the edge, that vertical distance falls to about 0.06 eV.", "The gap of these bands, 0.43 eV, is well under HSE06's, 1.32, so their edges may be other states than the real ones, or have other shapes."], "on_the_method": {"known_error": "We have no test on magnets or on bands as narrow as its holes', whose masses depend strongly on the functional, and whose real carriers often hop as small polarons."}}, "run_times": {"this_property": ["r²SCAN single point with band energies, 6 runs (16 atoms, 175 k-points, spin-polarised): from 46 s (bands at 286 k-points) to 3.4 min (bands at 264 k-points) on 16 vCPUs, summing to 12 min.", "BoltzTraP2, band interpolation and Boltzmann transport (16 atoms, 20 bands, 606 irreducible k-points): 16 s on 4 vCPUs (AMD EPYC).", "Together these used 3.2 vCPU-hours."]}}